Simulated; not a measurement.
{"formula": "Cs2NaScF6", "space_group": "Fm-3m", "property": "electronic permittivity and Born charges", "method": {"name": "HSE06 perturbation theory, with the ions held, on the structure from r²SCAN", "program": "dft", "known_error": "In our tests of HSE06 on 19 crystals without moments, the electronic permittivity was typically 2% from the measured one, and at worst 35% too low."}, "notes": ["The indices and the reflectance, at normal incidence, hold well below the gap and above the vibrations, and the polarisability is by Clausius and Mossotti's relation.", "Tensors have x along a and y in the plane of a and b, and a Born tensor is that of the atom at its site's listed position, with a row for each direction of the field.", "The structure's stability wasn't tested in HSE06.", "The remaining notes are on the crystal's structure and ground state.", "The gap of a halide in r²SCAN is typically 25 to 35% too narrow, by our tests."], "values": {"electronic_permittivity": 2.22, "refractive_index": 1.49, "principal_refractive_indices": [1.492, 1.492, 1.492], "birefringence": 0.0, "reflectance_below_the_gap": 0.039, "electronic_polarisability_Å3_per_formula_unit": 11.9, "electronic_permittivity_tensor": [[2.22, 0, 0], [0, 2.22, 0], [0, 0, 2.22]], "born_charges_e": [{"site": "Cs", "mean": 1.34}, {"site": "Na", "mean": 1.21}, {"site": "Sc", "mean": 3.35}, {"site": "F", "mean": -1.21, "tensor": [[-1.53, 0, 0], [0, -1.05, 0], [0, 0, -1.05]]}]}, "structure": {"cell": {"a": 8.823}, "sites": [["Cs", "8c", 0.25, 0.25, 0.25], ["Na", "4a", 0, 0, 0], ["Sc", "4b", 0.5, 0.5, 0.5], ["F", "24e", 0.2697, 0, 0]], "relaxed_in": "r²SCAN", "starting_structure": "a calculated one from the Materials Project"}, "ground_state": {"method": "r²SCAN", "program": "dft", "energy_above_hull_meV_per_atom": 0, "magnetic_order": "none"}, "run_times": {"this_property": ["HSE06 single point (10 atoms, 16 k-points): 6 s on 16 vCPUs (AMD EPYC).", "HSE06 DFPT permittivity and Born charges with their ground state (10 atoms, 16 k-points, further k-points of its own for the field's response): 20 s on 16 vCPUs (AMD EPYC).", "Together these used 6.9 vCPU-minutes."]}}